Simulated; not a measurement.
{"formula": "La2NiRh", "space_group": "Fm-3m", "property": "optical response and colour of a metal", "method": {"name": "r²SCAN", "program": "dft", "known_error": "In our tests on 21 metals, its reflectance near 633 nm missed the measured one by 4 percentage points in the median, but by 19 to 28 in copper, TiN and AuAl₂, and in an earlier test by 38 in VN."}, "notes": ["The spectrum is that of independent particles, without local fields or spin–orbit coupling. The free electrons' damping isn't calculated, but taken as 0.1 eV. The transitions between bands are smeared by 0.1 eV, and their lifetimes, which would smooth peaks and dips, are left out.", "A reflectance is a flat surface's at normal incidence, and the colour is that of its mirror reflection in daylight. They and ε are means over polarisations. The film is free-standing and has that mean ε, and the sunlight is AM1.5G. The sphere is far smaller than the wavelength, and a value for a range is a mean over photon energy.", "r²SCAN misplaces the f levels of La, so the transitions from or to them are unreliable.", "The lowest plasmon is taken as the first energy at which ε₁ rises through zero with an ε₂ under 2, or under 5 if that zero is sharp. The strongest peak of energy loss can lie far higher. Over 8 eV ε₁ often grazes zero, so the plasmon can be many eV wide, and another zero could have counted. Its energy hasn't been tested against measurement."], "values": {"unscreened_plasma_energy_of_free_electrons_eV": 4.96, "lowest_plasmon_eV": 11.07, "interband_onset_eV": null, "reflectance_percent": {"450 nm": 49, "550 nm": 56, "633 nm": 55, "650 nm": 56}, "permittivity_at_633_nm": {"ε1": 0.26, "ε2": 22}, "interband_ε2": {"0.5 eV": 3.8, "0.75 eV": 24, "1 eV": 29, "1.25 eV": 26, "1.5 eV": 23, "2 eV": 22, "3 eV": 15, "5 eV": 8.6}, "colour_CIELAB": {"L*": 79, "a*": -2, "b*": 5, "C*": 6}, "sunlight_absorbed_by_an_opaque_piece_percent": 43, "daylight_through_a_10_nm_film_percent": 22, "absorption_of_a_small_sphere_in_water_um2_per_um3": {"400 to 700 nm": 15, "700 to 1350 nm": 5.2}, "mean_interband_ε2_from_800_to_2500_nm": 23}, "structure": {"cell": {"a": 7.114}, "sites": [["La", "8c", 0.25, 0.25, 0.25], ["Ni", "4a", 0, 0, 0], ["Rh", "4b", 0.5, 0.5, 0.5]], "relaxed_in": "r²SCAN", "starting_structure": "a calculated one from the Alexandria database"}, "ground_state": {"method": "r²SCAN", "program": "dft", "energy_above_hull_meV_per_atom": 104, "magnetic_order": "none"}, "notes_on_the_results": {"notes": ["The mean ε₁ first rises through zero at 1.00 eV, but with an ε₂ of 31 that is too damped to count as a plasmon. The lowest zero that is sharp, or has little loss, is the plasmon at 11.07 eV.", "Up to 8 eV, the mean ε₂ of the transitions between bands has local peaks of 29 at 1.0 eV and 6.3 at 6.4 eV. It is already over 1 at 0.3 eV, the lowest energy that is looked at, so no onset is given. A clear window, in which it stays under 1 just above the plasmon, is looked for only where the plasmon lies under 5 eV.", "The absorption of a small sphere of it in water has no strong, clear peak between 0.5 and 5 eV, but rises to 61 μm² per μm³ by 5 eV. The sphere's plasmon needs ε₁ near −3.5 and a small ε₂.", "The remaining notes are on the crystal's structure and ground state.", "Another structure of this formula, one from Alexandria in space group P2_1/m, lies 96 meV per atom below the crystal."]}, "run_times": {"this_property": ["r²SCAN single point with independent-particle optics (4 atoms, 9×9×9 k-mesh, 90 bands, k·p interpolation between the k-points): 30 s on 4 vCPUs (Intel Xeon)."]}}